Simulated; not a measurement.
{"formula": "CaBr2", "space_group": "Pnnm", "property": "spin–orbit splittings at the band edges", "method": {"name": "r²SCAN with spin–orbit coupling", "program": "dft", "known_error": "In our tests on 11 semiconductors with no atom heavier than tellurium, r²SCAN's split-off energies were typically 5% under the measured ones (in Carrier and Wei, arXiv:cond-mat/0403409), while its gaps are usually too narrow, and its spin splittings have had only one test against measurement (Sakano et al., arXiv:1205.3005)."}, "notes": ["The bands, and so the gap, were made self-consistent with spin–orbit coupling, with no atom moved.", "The crystal has an inversion, which with time reversal keeps every level twofold, so no band's spins are split.", "The remaining notes are on the crystal's structure and ground state.", "A real form can lie above another if it is made at high pressure or temperature. DFT can also misrank two forms, as r²SCAN puts rutile above anatase, and hcp Co above bcc.", "The gap of a halide in r²SCAN+rVV10 is typically 25 to 35% too narrow, by our tests."], "structure": {"cell": {"a": 6.497, "b": 6.896, "c": 4.299}, "sites": [["Ca", "2a", 0, 0, 0], ["Br", "4g", 0.2562, 0.3432, 0]], "relaxed_in": "r²SCAN+rVV10", "starting_structure": "a measured one from the Crystallography Open Database"}, "values": {"r²SCAN_gap_without_the_coupling_eV": 5.12, "r²SCAN_gap_with_the_coupling_eV": 4.97, "valence_top_at": "Γ", "conduction_bottom_at": "Γ", "valence_spin_splitting_meV": 0, "valence_spin_splitting_coefficient_α_eV_Å": 0, "conduction_spin_splitting_meV": 0, "conduction_spin_splitting_coefficient_α_eV_Å": 0}, "ground_state": {"method": "r²SCAN+rVV10", "program": "dft", "energy_above_hull_meV_per_atom": 6, "magnetic_order": "none"}, "notes_on_the_results": {"notes": ["Without the coupling, neither edge is a threefold level that lies clear of the other bands, so no split-off energy is given.", "The remaining notes are on the crystal's structure and ground state.", "The crystal lies 6 meV per atom above another structure of this formula, one from Alexandria in space group R-3m."]}, "run_times": {"this_property": ["r²SCAN single point, 2 runs (6 atoms): 6 s (48 k-points) and 8 s (192 k-points) on 4 vCPUs (AMD EPYC).", "r²SCAN single point with band energies, 2 runs (6 atoms, 48 k-points): 4 s (bands at 9 k-points) and 12 s (bands at 87 k-points) on 4 vCPUs (AMD EPYC).", "r²SCAN+SOC single point with band energies (6 atoms, 48 k-points, with a search for the band edges over many further k-points): 9 s on 16 vCPUs (AMD EPYC).", "Together these used 4.4 vCPU-minutes."]}}